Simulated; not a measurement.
{"formula": "LaVI5O16", "space_group": "P2_1/c", "property": "the band gap in LAK, TASK, mTASK or HLE17, semilocal stand-ins for a hybrid", "method": {"name": "a meta-GGA made for gaps, starting from the crystal as relaxed in r²SCAN", "program": "VASP 6.6.1", "settings": {"functional": "LAK"}, "run_in": "LAK", "in_general": "Each meta-GGA is self-consistent on the ground state's structure and magnetic order, without spin–orbit coupling. Against measured gaps, our mean signed errors for s–p semiconductors and for insulators over 4.5 eV were: TASK +0.1 and −0.5 eV, mTASK +0.4 and +0.5, LAK −0.2 and −2.4, HLE17 −0.3 and −1.7, and r²SCAN −0.6 and −2.5. All were low for oxides with empty d shells, and TASK averaged −0.7 in oxides and fluorides. VASP gives the levels, and our own scripts find the band edges. Any check in GPAW calls Libxc through a wrapper of our own for LAK and HLE17, and makes some of its PAW files afresh."}, "values": {"band_gap_in_LAK_in_eV": 1.77, "excess_of_the_least_direct_gap_over_the_band_gap_in_LAK_in_eV": 0.02}, "structure": {"cell": {"a": 7.521, "b": 18.117, "c": 12.679, "beta": 124.25}, "sites": [["La", "4e", 0.0128, 0.2343, 0.2591], ["V", "4e", 0.4965, 0.5009, 0.7688], ["I", "4e", 0.0238, 0.5052, 0.2424], ["I", "4e", 0.1272, 0.6296, 0.5519], ["I", "4e", 0.3176, 0.3254, 0.1004], ["I", "4e", 0.345, 0.6634, 0.0675], ["I", "4e", 0.4631, 0.1235, 0.065], ["O", "4e", 0.0004, 0.0945, 0.2038], ["O", "4e", 0.0511, 0.1763, 0.4525], ["O", "4e", 0.1004, 0.0511, 0.8786], ["O", "4e", 0.1752, 0.6598, 0.8957], ["O", "4e", 0.2044, 0.6977, 0.4786], ["O", "4e", 0.2142, 0.6819, 0.6938], ["O", "4e", 0.2544, 0.194, 0.978], ["O", "4e", 0.2685, 0.2204, 0.7082], ["O", "4e", 0.2876, 0.0774, 0.6296], ["O", "4e", 0.3082, 0.5227, 0.2967], ["O", "4e", 0.319, 0.5639, 0.0853], ["O", "4e", 0.3134, 0.5158, 0.7976], ["O", "4e", 0.3525, 0.0879, 0.1526], ["O", "4e", 0.347, 0.686, 0.3112], ["O", "4e", 0.3636, 0.5709, 0.6148], ["O", "4e", 0.3943, 0.1673, 0.41]], "relaxed_in": "r²SCAN", "starting_structure": "a measured one from the Crystallography Open Database"}, "notes_on_the_results": {"notes": ["Band gap in LAK, by VASP, on the structure and in the magnetic order that r²SCAN gave: 1.77 eV, indirect, from the zone-boundary point k = (0.5, 0, −0.5) to the zone-boundary point k = (0.5, 0, 0). At their nearest, the two edges' k-points lie 0.30 Å⁻¹ apart. Both edges belong to the majority spin. The least direct gap within one spin is 1.79 eV, at the zone-boundary point k = (0.5, 0, 0). Here k is in the reciprocal axes of the conventional cell.", "Band gap in r²SCAN itself, by our DFT code in the ground state: 1.56 eV, indirect, from the zone-boundary point k = (0.5, 0, −0.5) to the zone-boundary point k = (0.5, 0, 0).", "Moments within atomic spheres in LAK: V 0.72 μB (r²SCAN has 0.70)."]}, "run_times": {"this_calculation": ["VASP, LAK ground state and band-edge search, including its r²SCAN start (92 atoms, 6 k-points, spin-polarised): 7.6 h on 60 vCPUs (AMD EPYC)."]}}